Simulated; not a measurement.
{"formula": "Ti2Ni2IrPtAl2", "space_group": "P-4m2", "property": "magnetic ground state among collinear orders", "method": {"name": "r²SCAN", "program": "dft", "known_error": "On metals of V to Ni other than oxides and halides in our tests, it told rightly whether a magnet has a net moment or is an antiferromagnet in 82 of 96, made strong magnets' net moments 14% too large on average, and gave moments to 13 of 22 that have no magnetic order. Its competing phases and elements may have used any of our builds. Put on one zero, their energies agreed within 0.13 meV per atom in nine of ten, but about one magnetic run in fifty ended in another state."}, "notes": ["The moments are spins alone, and a site's is that within a sphere whose radius is about 0.4 of its atom's shortest bond.", "A label such as Ni1 counts that element's sites, in the structure's order.", "The values with spin–orbit coupling rest on a further run, with no atom moved and the spins started along c. All the others leave it out.", "Plain r²SCAN's moments in the antiferromagnetic metals that we tested were about right where the measured ones are large, but 1 to 2 μB too high where those are about 2 μB or less. Plain r²SCAN also gives moments, small or large, to many metals that have no magnetic order."], "caution": "Some of these results are doubtful; see the notes after them.", "structure": {"cell": {"a": 4.206, "c": 6.209}, "sites": [["Ti", "2g", 0, 0.5, 0.2451], ["Ni", "1a", 0, 0, 0], ["Ni", "1c", 0.5, 0.5, 0.5], ["Ir", "1b", 0.5, 0.5, 0], ["Pt", "1d", 0, 0, 0.5], ["Al", "2g", 0, 0.5, 0.7511]], "relaxed_in": "r²SCAN", "starting_structure": "a calculated one from the Open Quantum Materials Database"}, "values": {"magnetic_order": "antiferromagnetic", "kind_of_order_is_decided_in_this_method": true, "net_moment_μB_per_formula_unit": 0.0, "site_moments_μB": {"Ti": [0.04, -0.04], "Ni1": [0.51, -0.51], "Ni2": [0.54, -0.54]}, "with_spin_orbit": {"sizes_of_spin_moments_μB": {"Ni": 0.53}}, "without_it_on_the_same_k_points": {"sizes_of_spin_moments_μB": {"Ni": 0.53}}, "list_of_orders": [{"order": "the ground state's order (spins opposed in half of the Ni1–Ni1 pairs at 4.21 Å)", "energy_meV_per_magnetic_atom": -21}, {"order": "parallel spins (0.2 to 0.6 μB on Ni)", "energy_meV_per_magnetic_atom": 0}, {"order": "spins opposed in all of the Ni1–Ni1 pairs at 4.21 Å (0.3 μB on only half of the Ni)", "energy_meV_per_magnetic_atom": 7.8}]}, "ground_state": {"method": "r²SCAN", "program": "dft", "energy_above_hull_meV_per_atom": 0}, "notes_on_the_results": {"notes": ["By their coarse meshes of k-points, the list's energies can be several meV off.", "Spins are opposed in half of the Ni1–Ni1 pairs at 4.21 Å and in half of the Ni2–Ni2 pairs at 4.21 Å. The spins form alternating (101) layers, 3.5 Å apart.", "This is the lowest state found from 19 collinear starts. The list's distances and energies, per Ni, are from rougher runs with fewer k-points, on one structure close to the final one. With the two compared states relaxed and with the full k-points, this state lies 12.8 meV per Ni below parallel spins.", "In its magnetic order, a distortion shifts atoms by up to 0.02 Å, which is averaged out in the structure that is given."]}}